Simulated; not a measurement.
{"formula": "YbBr2", "space_group": "Pnnm", "property": "effective masses", "method": {"name": "r²SCAN+rVV10 without spin–orbit coupling or phonons, as the bare bands' conductivity masses, averaged over each edge's carriers at 300 K", "program": "The DFT code and BoltzTraP2 26.3.1"}, "notes": ["A carrier's mass is the harmonic mean over directions.", "The distance to the next band is the least at one k-point, among the states within 0.1 eV of the edge.", "A density-of-states mass gives the effective density of states at 300 K, and can lie under the conductivity mass where a band isn't parabolic.", "Spin–orbit coupling on its heavy atoms can change the masses markedly.", "Spin–orbit coupling splits a degenerate valence top, and can make the holes' density-of-states mass lighter.", "Values are capped at 50 mₑ. A heavier mass is only rough, and the interpolation's noise can make it far too light.", "The remaining notes are on the crystal's structure and ground state.", "r²SCAN binds trivalent Yb too weakly, by about 0.6 eV for each Yb atom beyond its usual error, and divalent YbCl₂ by 0.4, in our tests against measurement.", "r²SCAN puts ytterbium's filled 4f states too high, so the real gap may be much wider than r²SCAN's.", "With spin–orbit coupling a gap in r²SCAN+rVV10 is usually too narrow, so it needn't be nearer the real one than the gap without."], "caution": "Some of these results are doubtful; see the notes after them.", "values": {"electron_mass_mₑ": 0.43, "electron_masses_by_direction_mₑ": {"along c": 0.32, "along b": 0.51, "along a": 0.55}, "electron_density_of_states_mass_mₑ": 0.55, "effective_density_of_conduction_states_at_300_K_per_cm3": 1e+19, "conduction_bottom_at": "Γ", "distance_to_the_next_conduction_band_eV": 0.0, "hole_mass_mₑ": 48, "hole_masses_by_direction_mₑ": {"along c": 40, "along b": 50, "along a": "over 50"}, "hole_density_of_states_mass_mₑ": 38, "effective_density_of_valence_states_at_300_K_per_cm3": 5.8e+21, "valence_top_at": "Γ", "distance_to_the_next_valence_band_eV": 0.0}, "structure": {"cell": {"a": 6.481, "b": 6.925, "c": 4.243}, "sites": [["Yb", "2a", 0, 0, 0], ["Br", "4g", 0.2519, 0.3437, 0]], "relaxed_in": "r²SCAN+rVV10", "starting_structure": "a calculated one from the Materials Project"}, "ground_state": {"method": "r²SCAN+rVV10", "program": "dft", "energy_above_hull_meV_per_atom": 16, "magnetic_order": "none"}, "notes_on_the_results": {"notes": ["Holes, whose edge lies at Γ: 39.7 mₑ along c, 49.8 along b and 60 along a, with a harmonic mean of 48.4. Their density-of-states mass, with all bands and valleys, is 37.7 mₑ. Three bands meet at the edge, to within 5 meV.", "The gap of these bands, 0.98 eV, is well under HSE06's, 3.18, so their edges may be other states than the real ones, or have other shapes.", "A check of the slopes at some points suggests that the interpolation makes the holes about 10% too heavy.", "r²SCAN+rVV10 puts ytterbium's filled 4f states too high, so the holes here may be theirs where a real crystal's aren't.", "The remaining notes are on the crystal's structure and ground state.", "The crystal lies 16 meV per atom above another structure of this formula, one built by analogy with a form of YbI₂, in space group P-3m1."], "on_the_method": {"known_error": "We have no test on bands as narrow as its holes', whose masses depend strongly on the functional, and whose real carriers often hop as small polarons."}}, "run_times": {"this_property": ["r²SCAN+rVV10 single point with band energies, 2 runs (6 atoms, 128 k-points): 11 s (bands at 60 k-points) and 13 s (bands at 107 k-points) on 4 vCPUs (AMD EPYC).", "r²SCAN+rVV10 single point with band energies, 4 runs (6 atoms, 128 k-points): from 5 s (bands at 132 k-points) to 9 s (bands at 320 k-points) on 16 vCPUs (AMD EPYC), summing to 29 s.", "BoltzTraP2, band interpolation and Boltzmann transport (6 atoms, 16 bands, 436 irreducible k-points): 22 s on 4 vCPUs (AMD EPYC).", "Together these used 11 vCPU-minutes."]}}